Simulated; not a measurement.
{"formula": "Ag2ZnSiS4", "space_group": "Pmn2_1", "property": "point defect", "of": {"defect": "Zn on Ag's site"}, "method": {"name": "r²SCAN supercell at one k-point, searched from several starting structures in PBEsol, corrected for its size, and set against HSE06's band edges", "program": "VASP 6.6.1, with our DFT code for the band edges and the permittivity, and pydefect 0.10.1 for the correction"}, "notes": ["Charges from +1 to −1 were calculated, in a supercell of 48 atoms whose images lie 9.5 Å apart. There, at one mean-value k-point, away from Γ, VASP relaxed twelve defect structures with PBEsol, and then, with r²SCAN, the best at each charge that the defect held. A relaxation stops, often at its first step in the second functional, once it is predicted to gain under 4 meV more in the first or 8 meV in the second, and that gain is counted. One that runs out of steps may have up to 50 meV left. The size correction (after Kumagai and Oba) uses a static permittivity of 7.9 to 8.8 by axis.", "The remaining notes are on the crystal's structure and ground state.", "r²SCAN puts Cu's and Ag's filled d levels too high, so such a compound's gap is typically 0.6 to 1.1 eV too narrow, and can close."], "caution": "Some of these results are doubtful; see the notes after them.", "structure": {"cell": {"a": 7.321, "b": 7.045, "c": 6.444}, "sites": [["Ag", "4b", 0.2395, 0.1662, 0], ["Zn", "2a", 0, 0.3614, 0.4809], ["Si", "2a", 0, 0.6637, 0.9849], ["S", "2a", 0, 0.3909, 0.8452], ["S", "2a", 0, 0.6522, 0.3152], ["S", "4b", 0.2387, 0.8196, 0.8904]], "relaxed_in": "r²SCAN", "starting_structure": "a calculated one from the Open Quantum Materials Database"}, "values": {"host_band_gap_eV": 2.54, "stable_charges": null, "transition_levels": [{"charges": "+1/0", "above_valence_band_eV": null, "below_conduction_band_eV": null}, {"charges": "0/-1", "above_valence_band_eV": null, "below_conduction_band_eV": null}], "formation_energy_with_fermi_level_at_valence_band_top_eV": {"+1": -0.33, "0": null, "-1": 4.51}, "formation_energy_with_fermi_level_in_mid_gap_eV": 0.95, "growth_for_these_energies": {"favours_the_defect": "most", "chemical_potentials_from_elements_at_0_K_eV": {"Zn": -1.4, "Ag": 0.0}, "in_equilibrium_with": ["elemental Ag", "solid SiS₂ from the Materials Project", "solid ZnS from the Materials Project"]}, "opposite_growth": {"chemical_potentials_from_elements_at_0_K_eV": {"Zn": -1.98, "Ag": -0.28}, "in_equilibrium_with": ["elemental S", "solid SiS₂ from the Materials Project", "solid Ag₁₀Si₃S₁₁ from the Materials Project"], "adds_to_formation_energy_eV": 0.3}, "unpaired_electrons": {"+1": 0, "0": 1, "-1": 0}}, "ground_state": {"method": "r²SCAN", "program": "our DFT code", "energy_above_hull_meV_per_atom": 14, "magnetic_order": "none"}, "notes_on_the_results": {"notes": ["Aligned by the mean electrostatic potential, HSE06's valence-band top lies 0.50 eV below r²SCAN's, and its conduction-band bottom 0.20 eV above r²SCAN's, whose gap is 1.84 eV with the supercell's settings. Unless it is said below, a deep level stays put while those edges move, so its depth changes by that edge's shift.", "At a charge of +1, it has 4 S at 2.36 to 2.43 Å, where Ag had 4 S at 2.52 to 2.59 Å. At a charge of −1, it has 3 S at 2.51 to 2.89 Å, 1 Zn at 2.54 Å and 1 Ag at 2.76 Å, where Ag had 4 S at 2.52 to 2.59 Å (of which 1 S is now 4.21 Å away), and lies 1.9 Å off the site. At a charge of 0 the defect has the localised electron. 31% of its orbital is on one Zn, with 16% on one Ag and 19% in all on two S nearby. The Zn's 4 bonds to S, of 2.36 to 2.43 Å, lengthen by between 0.07 and 0.34 Å. The Zn moves 0.52 Å relative to those neighbours. Of the atoms that hold it, one Ag and one Zn close from 3.71 to 2.69 Å.", "These further numbers aren't settled. The distortion that traps the electron costs 0.93 eV, so that its light would peak at 1.46 eV.", "At a charge of 0 the electron is loosely trapped. In our tests such ones came out up to 1.1 eV deeper than in HSE06, so that charge's energy and levels aren't settled.", "These numbers aren't settled, and are only for information. The charges that came out stable are +1, 0 and −1. With the Fermi level at the valence-band top, the formation energy came out at 2.07 eV at a charge of 0. A localised carrier's energy is from an orbital of the distorted cell without it, and moves with its band edge from r²SCAN to HSE06. Counted from the valence-band top, the runs put the level (+1/0) at 2.40 eV and the level (0/−1) at 2.44 eV.", "With the Fermi level less than 0.33 eV above the valence-band top its energy is below zero, so it would form until it had pushed the Fermi level back.", "Only the nearest neighbours are listed, so longer bonds may be left out. HSE06 often makes so wide a gap too narrow, by a few tenths of an eV or, in the widest, by over 2 eV, so levels may lie further from one edge or both than is given, and one just inside the true gap may be missed. The edges' error also passes into the formation energies of charged states, and of those with a shallow or localised carrier.", "The remaining notes are on the crystal's structure and ground state.", "The crystal lies 14 meV per atom above another structure of this formula, one from the Materials Project in space group Pc."], "on_the_method": {"known_error": "This sort of defect wasn't checked systematically, but donors' levels deeper than 0.1 eV were 0.4 eV from measured ones on average, and anion vacancies' 0.6 eV; formation energies were 0.5 eV off for Schottky and Frenkel pairs, nearly all in halides, and a like calculation of neutral oxygen vacancies was 0.8 eV off."}}, "run_times": {"this_property": ["Our DFT code, r²SCAN single point (16 atoms, 36 k-points): 12 s on 4 vCPUs (AMD EPYC).", "Our DFT code, HSE06 single point (16 atoms, 36 k-points): 84 s on 16 vCPUs (AMD EPYC).", "Our DFT code, r²SCAN single point with band energies (16 atoms, 54 k-points, bands at 4 k-points): 16 s on 4 vCPUs (AMD EPYC).", "Our DFT code, r²SCAN DFPT Γ-point phonons, permittivity and Born charges with their ground state (16 atoms, 48 k-points, 150-point k-mesh for the density and further k-points of its own for the field's response): 2.2 min on 16 vCPUs (AMD EPYC).", "pydefect, finite-size charge corrections, 17 runs: 1 to 3 s each on 4 vCPUs (AMD EPYC), summing to 35 s.", "Its runs, timed or not, include those on the perfect crystal, and any on an element, but not those behind its hull of competing phases."]}}